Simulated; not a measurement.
{"formula": "CsLuMnSe3", "space_group": "Cmcm", "property": "magnetocrystalline anisotropy and orbital moments", "method": {"name": "r²SCAN with spin–orbit coupling, in the projected form, by second variation", "program": "dft", "known_error": "On insulators with first-row d³ or high-spin d⁵ ions in our tests, it missed the measured anisotropy by up to 0.35 meV per magnetic atom. On eight of those in the DFT code, second variation missed by up to 0.13 meV, which was half of that crystal's measured value, and gave the wrong sign for one with a tiny anisotropy. r²SCAN has no unique form for spins that can tilt. On 60 random magnets with small cells, in the DFT code but with older PAW data and coarser k-meshes, the spin–orbit part in its multicollinear form, which we trust less, differed from the projected form's by a median of 21%, and had the other sign for 6. In the projected form, second variation came within 10% of self-consistent runs for 56 of the 58 of those that had both."}, "notes": ["In the calculated order, spins are opposed in all of the Mn–Mn pairs at 4.10 Å and in none at 5.56 Å. The real crystal's pattern can be another.", "The anisotropy is for 0 K, and includes the dipolar energy. We haven't tested the orbital moments against measurements.", "The remaining notes are on the crystal's structure and ground state.", "Without a U, the gap in r²SCAN+rVV10 of a compound with moments on an open d shell can be several times too narrow.", "r²SCAN+rVV10 can choose the wrong magnetic order, or give one to a crystal that really has none."], "caution": "Some of these results are doubtful; see the notes after them.", "structure": {"cell": {"a": 4.098, "b": 15.82, "c": 10.822}, "sites": [["Cs", "4c", 0, 0.2596, 0.25], ["Lu", "4a", 0, 0, 0], ["Mn", "4c", 0, 0.5409, 0.25], ["Se", "4c", 0, 0.9468, 0.25], ["Se", "8f", 0, 0.3822, 0.551]], "relaxed_in": "r²SCAN+rVV10", "starting_structure": "a calculated one, made by putting other elements into a structure from the Materials Project or the Crystallography Open Database and relaxing it with the learned potential PET-OMat"}, "values": {"anisotropy_constant_MJ_per_m3": 0.14, "anisotropy_energy_meV_per_magnetic_atom": 0.15, "easy_axis": "[0.04 1 0]", "hard_axis": "c", "direction_is_clear_of_the_known_error": false, "orbital_moments_μB": {"spins along [0.04 1 0]": {"Mn": 0.022}, "spins along [1 0 0]": {"Mn": 0.02}}}, "ground_state": {"method": "r²SCAN+rVV10", "program": "dft", "energy_above_hull_meV_per_atom": 0, "magnetic_order": "antiferromagnetic"}, "notes_on_the_results": {"notes": ["Spin–orbit coupling is added to the collinear state by second variation. In r²SCAN the spin moments within atomic spheres are Mn ±4.12 μB. Without spin–orbit coupling, and on a rough k-mesh, the gap is about 2.2 eV.", "The easiest direction comes out as [0.04 1 0]. Spins along [1 0 0] cost 0.150 meV per magnetic atom more, and along c, the hardest, 0.291. The barrier between the first two is K = 0.137 MJ/m³. In our tests on insulators semilocal functionals have missed by as much as this K, so which direction is easiest is in some doubt. The order has less symmetry than the crystal, and this is for the domain whose spins are reversed by the shortest step along [1 −1 0] and kept by that along [110].", "In meV per magnetic atom, the energy along [1 0 0] less that along [0.04 1 0] is made of +0.102 from spin–orbit coupling in second variation and +0.048 from the dipolar fields between the atoms (without a sample's shape). Half the change in each element's spin–orbit energy is Cs +0.001, Lu +0.007, Mn +0.028, Se +0.063. That splits what two elements cause together equally between them, and would add up to the first part if second order were exact.", "Orbital moments are means over a site's atoms, projected on orthogonalised (Löwdin) atomic orbitals, in second variation, and positive where parallel to the atom's spin.", "The dipolar part is summed over the spin density of the run without spin–orbit coupling. It leaves out each atom's field on itself, taking an atom to be all the points that lie nearest to it. With touching spheres as the atoms, it would be +0.049 meV per magnetic atom, in place of +0.048.", "In its projected form, r²SCAN sees the spin density only along the direction that is being tested, so a tilt of the spins away from that direction has no exchange field.", "The finest k-mesh has 160 points, with a smearing of 0.05 eV. The directions are compared by their free energies at that smearing. The PAW data and the cutoff, of 528 eV, are the defaults of the DFT code."]}, "run_times": {"this_property": ["r²SCAN single point (24 atoms, 20 k-points, spin-polarised): 13 s on 16 vCPUs (Intel Xeon).", "NumPy and SciPy, dipolar sum over the spin density: 9 s on 16 vCPUs (Intel Xeon).", "r²SCAN single point with force-theorem magnetic anisotropy, continued from the converged state, 2 runs (24 atoms, 20 k-points, spin-polarised): 66 s and 2.9 min (160-point k-mesh for the non-self-consistent bands) on 16 vCPUs (Intel Xeon).", "Together these used 69 vCPU-minutes."]}}